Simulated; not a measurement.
{"formula": "NaSnN", "space_group": "P6_3mc", "property": "relaxed structure and formation energy", "method": {"name": "r²SCAN+rVV10", "program": "dft", "known_error": "On layered crystals in our tests, it missed measured formation enthalpies by 0.08 eV per atom and volumes by 1.9% on average. Its competing phases and elements may have used any of our builds. Put on one zero, their energies agreed within 0.13 meV per atom in nine of ten, but about one magnetic run in fifty ended in another state."}, "notes": ["A learned potential took the relaxation's first steps, and DFT finished it. No distortion of lower symmetry was looked for, except any that an order of spins or orbitals brings, so the crystal may be unstable against one.", "The values with spin–orbit coupling rest on a further run, with no atom moved. All the others leave it out.", "The hull is built from a list of measured and predicted phases of these elements, in the same method. Most of those were relaxed by a learned potential and then loosely by DFT, which in a few left the potential's cell as it was.", "The formation energy is relative to bcc Na, grey Sn and N₂ molecules.", "Our list of phases has no other structure of this formula, so none was compared.", "One of its competing phases is an azide, and r²SCAN makes azides too stable beside N₂. In our tests without dispersion, 11 metal azides all came out below their measured formation enthalpies (Gray and Waddington, 1956, Proc. R. Soc. Lond. A 235, 106), by 0.5 to 1.1 eV for each N₃ group. So an azide can seem stable though the real one would release energy by giving off N₂.", "The gap in r²SCAN+rVV10 is typically 20 to 30% too narrow, by our tests."], "structure": {"cell": {"a": 3.32, "c": 10.806}, "sites": [["Na", "2b", "1/3", "2/3", 0], ["Sn", "2a", 0, 0, 0.2443], ["N", "2b", "1/3", "2/3", 0.6456]], "relaxed_in": "r²SCAN+rVV10", "before_relaxation": {"source": "a measured one from the Crystallography Open Database", "space_group": "P6_3mc", "cell": {"a": 3.331, "c": 10.892}, "sites": [["Na", "2b", "1/3", "2/3", 0], ["Sn", "2a", 0, 0, 0.2466], ["N", "2b", "1/3", "2/3", 0.6486]]}}, "values": {"formation_energy_eV_per_atom": -0.228, "energy_above_hull_meV_per_atom": 0, "cohesive_energy_eV_per_atom": 3.36, "band_gap_eV": 1.51, "gap_is_direct": false, "least_direct_gap_eV": 1.78, "density_g_per_cm3": 5.01, "volume_Å3_per_atom": 17.19, "magnetic_order": "none", "formation_energy_with_spin_orbit_eV_per_atom": -0.224, "band_gap_with_spin_orbit_eV": 1.49, "least_direct_gap_with_spin_orbit_eV": 1.78, "dimensions_of_bonding": 2, "is_polar": true, "nearest_neighbours_Å": {"Sn–N": 2.19, "Na–N": 2.48}, "neighbours": {"Na": "3 N at 2.48 Å and 3 Sn at 3.26 Å", "Sn": "3 N at 2.19 Å and 3 Na at 3.26 Å", "N": "3 Sn at 2.19 Å and 3 Na at 2.48 Å [NSn₃Na₃ octahedron, angles 84 to 98°]"}, "shortest_distances_of_other_pairs_Å": {"Na–Na": 3.32, "Sn–Sn": 3.32}, "lowest_mixture_of_other_formulas": [{"formula": "NaN3", "space_group": "C2/m", "share_of_atoms": 0.444, "formation_energy_eV_per_atom": -0.175, "structure_is_from": "the Materials Project"}, {"formula": "Na7Sn12", "space_group": "P-1", "share_of_atoms": 0.422, "formation_energy_eV_per_atom": -0.226, "structure_is_from": "the Materials Project"}, {"formula": "NaSn", "space_group": "I4_1/a", "share_of_atoms": 0.133, "formation_energy_eV_per_atom": -0.277, "structure_is_from": "our own calculations"}], "energy_above_that_mixture_meV_per_atom": -18}, "measured": ["Measured at 220 K: a = 3.331 Å and c = 10.892 Å (Watney et al., Chemical Communications, 2005; COD 7100128). The relaxed volume is 1.4% smaller. In the measured cell, the relaxed fractional coordinates put every atom within 0.02 Å of its measured place.", "Measured: volume 17.44 Å³/atom (220 K, diffraction)."], "notes_on_the_results": {"notes": ["Through its 3 N, Na shares edges with 3 Sn, and corners with 6 Na (Na–N–Na 84°) and 3 Sn. Through its 3 N, Sn shares edges with 3 Na, and corners with 3 Na and 6 Sn (Sn–N–Sn 98°).", "The strongest bonds, judged by their lengths, form layers, and the shortest contact between those is Na–Sn at 3.36 Å.", "The NaSn in the mixture lies 12 meV per atom below a measured form, which is in space group I4_1/acd (COD 8101628).", "The relaxed crystal is itself among the listed phases, one from the Materials Project, and the Materials Project or the COD lists a sample in its space group.", "No moments survive from a start with parallel spins.", "The band gap is indirect, from K to Γ. The least direct gap lies at Γ."]}, "run_times": {"relaxation_and_ground_state": ["r²SCAN+rVV10 single point, 3 runs (6 atoms): from 5 s (72 k-points) to 8 s (98 k-points, spin-polarised) on 4 vCPUs (AMD EPYC), summing to 20 s.", "r²SCAN+rVV10 relaxation (6 atoms, 98 k-points, 6 steps): 9 s on 4 vCPUs (AMD EPYC).", "r²SCAN+rVV10 single point with band energies, 2 runs (6 atoms, 147 k-points): 8 s (bands at 18 k-points) and 9 s (bands at 70 k-points) on 4 vCPUs (AMD EPYC).", "r²SCAN+rVV10+SOC single point with band energies (6 atoms, 72 k-points, bands at 10 k-points): 9 s on 4 vCPUs (AMD EPYC).", "Together these used 3.7 vCPU-minutes."]}}